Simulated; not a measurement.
{"material": "amorphous Ti₀.₉Sn₀.₁O₂ on 3C-SiC", "family": "amorphous insulators on silicon, germanium and other cubic channels", "design": {"channel": "3C-SiC", "host": "Ti", "guest": "Sn", "share": 0.1, "nitrogen": 0}, "what": "one periodic stack of amorphous Ti₀.₉Sn₀.₁O₂ and 3C-SiC(001), with two interfaces", "formula": "Sn3Ti25C60O76Si70", "method": "A stack is periodic, with two abrupt interfaces on 3C-SiC(001), and has no native oxide, interlayer, hydrogen or fixed charge. Both of the channel's faces end in Si. The insulator has just enough extra anions to take the electrons of the faces' cut bonds. The insulator was melted and quenched between the faces by the learned potential PET-MAD, with every mass set to 25 u, under restraints that keep the channel whole, its back bonds free of anions, the anions apart and the film unpolarised. Then r²SCAN relaxed it for up to about eight steps at one k-point, with the channel's inner planes held, and lined up the two sides by the potentials at their atoms. The insulator's edges are medians over 6 cells of the glass alone, which PET-MAD quenched and r²SCAN relaxed. They are from PBE0 with 1/ε∞ of exact exchange, in one snapshot of PET-MAD's zero-point and 300 K vibrations. The channel's edges are HSE06's at r²SCAN's lattice, with the valence edge raised as spin–orbit coupling raises r²SCAN's. The code is our DFT code, but for the channel's lattice and spin–orbit shift and the glass's ε∞, which are VASP's.", "check_against_measurements": {"summary": "This method failed its check, against internal photoemission from one group on 12 channels and photoemission from seven groups on silicon. Between channels, a change in the insulator's conduction edge over the channel's valence edge was 0.68 eV off (root mean square), where 0.5 was allowed and predicting no change gives 0.70. A change of insulator was 0.69 eV off for electrons, against 0.64, and 0.87 for holes, against 0.92. Without silica, both were about twice as far off as predicting no change. Against internal photoemission, the conduction edges of insulators other than silica lay 0.5 eV too low on silicon, on average, and 0.5 eV too high on germanium. Barriers for holes were 0.7 eV too high on average, and Al₂O₃'s and HfO₂'s on silicon 0.9 to 2.3 eV too high. Nine of the alloy channels weren't compared, SiGe among them. The channel's gap, which the barrier for electrons subtracts, is unchecked, as are the density, the permittivity and the bonds.", "properties": {}}, "caveats": ["The potential feels no long-range field, and it sets where the ions near the interface end up, and so the interface's dipole. Melting eight pairs again in r²SCAN moved their mean barriers by up to 0.7 eV, and the standard errors leave that out.", "A stack has a gap if r²SCAN gives it over 0.3 eV at its one k-point. The others are averaged in, and the mean is unsound if they are the majority.", "By our own rule, a cell is partly crystallised if its cations' strongest Bragg peak is over half a perfect crystal's. Glassy ones have 0.15 to 0.4 of it, and some lie between.", "The hybrid's gaps of these glasses can miss those of real films by about 2 eV either way. Silica's is 9.9 eV against a measured 8.9 (Afanas'ev and Stesmans, 2000)."], "this_stack": {"electron_barrier_ev": 0.171, "hole_barrier_ev": 2.298, "r2scan_gap_at_one_k_point_ev": 0.246}, "mean_of_all_stacks": {"electron_barrier_ev": 0.736, "hole_barrier_ev": 1.734, "percent_with_a_gap": 60.0}, "partly_crystallised": false, "strongest_bragg_peak_of_the_cations": 0.28, "mean_atom_of_the_channel_faces": {"bonds_to_insulator_anions": 2.05, "bonds_to_insulator_cations": 0.0, "bonds_along_the_face": 0.0, "share_with_under_four_bonds": 0.0}, "largest_force_left_ev_angstrom": 1.032, "quench_ps": 14.7, "structure_from_learned_potential": {"lattice_angstrom": [[8.708, 4.354, 0.0], [-4.354, 8.708, 0.0], [0.0, 0.0, 29.89]], "sites_fractional": [["Si", 0.003, 0.0016, 0.4356], ["Si", 0.2981, 0.1047, 0.4358], ["Si", 0.1841, 0.416, 0.4485], ["Si", 0.4877, 0.495, 0.4333], ["Si", 0.4182, 0.8065, 0.4341], ["Si", 0.7073, 0.9008, 0.4349], ["Si", 0.5957, 0.1992, 0.4352], ["Si", 0.8897, 0.2947, 0.4352], ["Si", 0.772, 0.5827, 0.4383], ["Si", 0.1269, 0.7217, 0.4458], ["C", 0.2447, 0.257, 0.4031], ["C", 0.3542, 0.9543, 0.3998], ["C", 0.4501, 0.6512, 0.3986], ["C", 0.5463, 0.3468, 0.3987], ["C", 0.6504, 0.0495, 0.3997], ["C", 0.7522, 0.7443, 0.4018], ["C", 0.8419, 0.4467, 0.3999], ["C", 0.9473, 0.1479, 0.3994], ["C", 0.0568, 0.8502, 0.4022], ["C", 0.1454, 0.5587, 0.4062], ["Si", 0.1, 0.2028, 0.3655], ["Si", 0.2024, 0.9008, 0.3644], ["Si", 0.2949, 0.6006, 0.3656], ["Si", 0.393, 0.2995, 0.365], ["Si", 0.5012, 0.0017, 0.3635], ["Si", 0.6013, 0.6991, 0.3637], ["Si", 0.6965, 0.3978, 0.3633], ["Si", 0.8, 0.0993, 0.3636], ["Si", 0.9046, 0.7967, 0.366], ["Si", 0.9985, 0.5031, 0.367], ["C", 0.15, 0.05, 0.3278], ["C", 0.45, 0.15, 0.3278], ["C", 0.35, 0.45, 0.3278], ["C", 0.65, 0.55, 0.3278], ["C", 0.55, 0.85, 0.3278], ["C", 0.85, 0.95, 0.3278], ["C", 0.75, 0.25, 0.3278], ["C", 0.05, 0.35, 0.3278], ["C", 0.95, 0.65, 0.3278], ["C", 0.25, 0.75, 0.3278], ["Si", 0.0, 0.0, 0.2913], ["Si", 0.3, 0.1, 0.2913], ["Si", 0.2, 0.4, 0.2913], ["Si", 0.5, 0.5, 0.2913], ["Si", 0.4, 0.8, 0.2913], ["Si", 0.7, 0.9, 0.2913], ["Si", 0.6, 0.2, 0.2913], ["Si", 0.9, 0.3, 0.2913], ["Si", 0.8, 0.6, 0.2913], ["Si", 0.1, 0.7, 0.2913], ["C", 0.25, 0.25, 0.2549], ["C", 0.35, 0.95, 0.2549], ["C", 0.45, 0.65, 0.2549], ["C", 0.55, 0.35, 0.2549], ["C", 0.65, 0.05, 0.2549], ["C", 0.75, 0.75, 0.2549], ["C", 0.85, 0.45, 0.2549], ["C", 0.95, 0.15, 0.2549], ["C", 0.05, 0.85, 0.2549], ["C", 0.15, 0.55, 0.2549], ["Si", 0.1, 0.2, 0.2185], ["Si", 0.2, 0.9, 0.2185], ["Si", 0.3, 0.6, 0.2185], ["Si", 0.4, 0.3, 0.2185], ["Si", 0.5, 1.0, 0.2185], ["Si", 0.6, 0.7, 0.2185], ["Si", 0.7, 0.4, 0.2185], ["Si", 0.8, 0.1, 0.2185], ["Si", 0.9, 0.8, 0.2185], ["Si", 1.0, 0.5, 0.2185], ["C", 0.15, 0.05, 0.1821], ["C", 0.45, 0.15, 0.1821], ["C", 0.35, 0.45, 0.1821], ["C", 0.65, 0.55, 0.1821], ["C", 0.55, 0.85, 0.1821], ["C", 0.85, 0.95, 0.1821], ["C", 0.75, 0.25, 0.1821], ["C", 0.05, 0.35, 0.1821], ["C", 0.95, 0.65, 0.1821], ["C", 0.25, 0.75, 0.1821], ["Si", 0.0, 0.0, 0.1457], ["Si", 0.3, 0.1, 0.1457], ["Si", 0.2, 0.4, 0.1457], ["Si", 0.5, 0.5, 0.1457], ["Si", 0.4, 0.8, 0.1457], ["Si", 0.7, 0.9, 0.1457], ["Si", 0.6, 0.2, 0.1457], ["Si", 0.9, 0.3, 0.1457], ["Si", 0.8, 0.6, 0.1457], ["Si", 0.1, 0.7, 0.1457], ["C", 0.25, 0.25, 0.1093], ["C", 0.35, 0.95, 0.1093], ["C", 0.45, 0.65, 0.1093], ["C", 0.55, 0.35, 0.1093], ["C", 0.65, 0.05, 0.1093], ["C", 0.75, 0.75, 0.1093], ["C", 0.85, 0.45, 0.1093], ["C", 0.95, 0.15, 0.1093], ["C", 0.05, 0.85, 0.1093], ["C", 0.15, 0.55, 0.1093], ["Si", 0.1001, 0.2018, 0.0697], ["Si", 0.197, 0.9038, 0.0733], ["Si", 0.3, 0.5999, 0.0741], ["Si", 0.4, 0.3007, 0.0694], ["Si", 0.5001, 0.003, 0.072], ["Si", 0.6001, 0.6975, 0.075], ["Si", 0.7005, 0.3964, 0.0709], ["Si", 0.8035, 0.1007, 0.0712], ["Si", 0.9002, 0.8002, 0.0748], ["Si", 0.0014, 0.4995, 0.073], ["C", 0.1433, 0.0479, 0.0332], ["C", 0.4501, 0.152, 0.0292], ["C", 0.3512, 0.4567, 0.0351], ["C", 0.6481, 0.551, 0.0375], ["C", 0.5509, 0.8461, 0.0406], ["C", 0.8511, 0.9443, 0.038], ["C", 0.7586, 0.2485, 0.0306], ["C", 0.0574, 0.3577, 0.0334], ["C", 0.948, 0.6522, 0.0397], ["C", 0.2492, 0.7514, 0.0405], ["Si", 0.9918, 0.977, 0.9955], ["Si", 0.2958, 0.0732, 0.9941], ["Si", 0.2026, 0.4306, 0.9952], ["Si", 0.4969, 0.5224, 0.9997], ["Si", 0.4003, 0.7987, 0.0061], ["Si", 0.7019, 0.883, 0.0052], ["Si", 0.6179, 0.1756, 0.9923], ["Si", 0.9107, 0.33, 0.9927], ["Si", 0.7984, 0.6071, 0.0037], ["Si", 0.0986, 0.705, 0.0059], ["O", 0.769, 0.3208, 0.644], ["Ti", 0.8745, 0.9865, 0.748], ["Ti", 0.6529, 0.9778, 0.5766], ["O", 0.4494, 0.1493, 0.4617], ["Ti", 0.9567, 0.3317, 0.8259], ["O", 0.5618, 0.8536, 0.4612], ["O", 0.0666, 0.3994, 0.7767], ["O", 0.9952, 0.3136, 0.6904], ["O", 0.1064, 0.5433, 0.578], ["O", 0.5719, 0.702, 0.6704], ["O", 0.8553, 0.4336, 0.5528], ["O", 0.8442, 0.4756, 0.9745], ["O", 0.3542, 0.8311, 0.6247], ["O", 0.9902, 0.2716, 0.9497], ["O", 0.6553, 0.2261, 0.9412], ["Ti", 0.89, 0.6465, 0.7309], ["O", 0.9644, 0.0995, 0.6151], ["Ti", 0.4652, 0.6832, 0.6169], ["O", 0.0318, 0.3314, 0.4607], ["O", 0.7629, 0.1059, 0.7106], ["O", 0.6729, 0.9675, 0.884], ["Ti", 0.7138, 0.3648, 0.5803], ["O", 0.742, 0.2467, 0.4608], ["Ti", 0.9022, 0.1764, 0.6687], ["O", 0.6546, 0.5343, 0.6099], ["O", 0.3444, 0.6829, 0.7251], ["O", 0.7493, 0.7464, 0.9769], ["O", 0.6477, 0.0122, 0.9763], ["O", 0.2428, 0.3844, 0.7056], ["Ti", 0.7048, 0.4729, 0.6727], ["O", 0.1214, 0.115, 0.8641], ["O", 0.8299, 0.8241, 0.724], ["O", 0.0642, 0.6377, 0.7182], ["O", 0.5662, 0.6218, 0.7769], ["O", 0.4427, 0.0116, 0.5564], ["O", 0.5338, 0.4671, 0.85], ["Sn", 0.2114, 0.5414, 0.7512], ["O", 0.1299, 0.9183, 0.5672], ["O", 0.353, 0.6884, 0.5535], ["O", 0.3304, 0.2886, 0.8736], ["O", 0.1401, 0.5751, 0.9762], ["Ti", 0.5139, 0.7365, 0.7302], ["Ti", 0.6456, 0.4482, 0.7896], ["O", 0.0483, 0.7393, 0.493], ["Ti", 0.7668, 0.7115, 0.6148], ["O", 0.837, 0.62, 0.6643], ["Ti", 0.4065, 0.6248, 0.8318], ["Ti", 0.3692, 0.3809, 0.6614], ["O", 0.7742, 0.9815, 0.8008], ["O", 0.3598, 0.9279, 0.9761], ["O", 0.2576, 0.1754, 0.7644], ["O", 0.8607, 0.1672, 0.8664], ["Ti", 0.5937, 0.9446, 0.8269], ["O", 0.0352, 0.9182, 0.7858], ["Ti", 0.4377, 0.2141, 0.5688], ["Sn", 0.3829, 0.2562, 0.8093], ["O", 0.2844, 0.7652, 0.4634], ["Ti", 0.3071, 0.8686, 0.5672], ["O", 0.795, 0.4196, 0.8226], ["Ti", 0.4246, 0.432, 0.9026], ["Ti", 0.261, 0.5032, 0.553], ["O", 0.1515, 0.0497, 0.4614], ["Ti", 0.1455, 0.2495, 0.9083], ["O", 0.3928, 0.2271, 0.6285], ["O", 0.8651, 0.5775, 0.4811], ["O", 0.2293, 0.1272, 0.9492], ["O", 0.5996, 0.7791, 0.5829], ["O", 0.9069, 0.031, 0.9527], ["O", 0.5268, 0.4326, 0.9563], ["O", 0.1529, 0.504, 0.499], ["O", 0.5298, 0.4187, 0.688], ["O", 0.343, 0.5892, 0.8885], ["Ti", 0.0455, 0.7585, 0.8179], ["O", 0.6425, 0.1551, 0.5904], ["O", 0.2898, 0.3121, 0.5512], ["O", 0.9693, 0.1699, 0.7869], ["O", 0.5549, 0.3503, 0.5476], ["O", 0.5662, 0.2852, 0.7737], ["O", 0.7589, 0.4884, 0.734], ["O", 0.9908, 0.8585, 0.8657], ["O", 0.2167, 0.6743, 0.8089], ["Ti", 0.9818, 0.5867, 0.5298], ["O", 0.3563, 0.4446, 0.4618], ["O", 0.3604, 0.5175, 0.6182], ["O", 0.8534, 0.9517, 0.4587], ["O", 0.2617, 0.3759, 0.9479], ["O", 0.782, 0.9053, 0.623], ["O", 0.6223, 0.5446, 0.4607], ["O", 0.9118, 0.6594, 0.7933], ["O", 0.4871, 0.7897, 0.8381], ["O", 0.4469, 0.6675, 0.9774], ["Sn", 0.5469, 0.1082, 0.7182], ["O", 0.0575, 0.8351, 0.9759], ["O", 0.0578, 0.3851, 0.8715], ["Ti", 0.945, 0.9452, 0.5827], ["Ti", 0.0951, 0.2318, 0.7402], ["O", 0.0187, 0.0708, 0.7096], ["O", 0.5424, 0.9119, 0.7516], ["O", 0.3483, 0.457, 0.7931], ["Ti", 0.7668, 0.0931, 0.9141], ["Ti", 0.9776, 0.0292, 0.8389], ["O", 0.8072, 0.9875, 0.5433], ["O", 0.9032, 0.7255, 0.5742], ["O", 0.4808, 0.083, 0.8261]]}, "structure_after_r2scan": {"lattice_angstrom": [[8.708, 4.354, 0.0], [-4.354, 8.708, 0.0], [0.0, 0.0, 29.89]], "sites_fractional": [["Si", 0.0031, 0.0015, 0.4353], ["Si", 0.2996, 0.1023, 0.4351], ["Si", 0.1892, 0.4058, 0.4432], ["Si", 0.4884, 0.4945, 0.4328], ["Si", 0.4192, 0.8058, 0.434], ["Si", 0.7079, 0.9004, 0.4351], ["Si", 0.5965, 0.1983, 0.4348], ["Si", 0.8904, 0.2941, 0.4342], ["Si", 0.7717, 0.5806, 0.4383], ["Si", 0.1307, 0.7211, 0.4434], ["C", 0.2458, 0.2547, 0.4024], ["C", 0.3545, 0.9527, 0.3998], ["C", 0.4507, 0.6508, 0.3988], ["C", 0.5469, 0.3465, 0.3988], ["C", 0.6511, 0.0486, 0.3999], ["C", 0.7532, 0.7434, 0.4026], ["C", 0.8423, 0.4469, 0.4], ["C", 0.9474, 0.1469, 0.3993], ["C", 0.0569, 0.8499, 0.4023], ["C", 0.1466, 0.5583, 0.4063], ["Si", 0.0997, 0.2015, 0.365], ["Si", 0.2028, 0.9007, 0.3642], ["Si", 0.2965, 0.601, 0.3652], ["Si", 0.3948, 0.2989, 0.3645], ["Si", 0.5016, 0.0013, 0.3635], ["Si", 0.6019, 0.6989, 0.3638], ["Si", 0.6968, 0.398, 0.3632], ["Si", 0.7997, 0.0989, 0.3635], ["Si", 0.904, 0.7967, 0.3659], ["Si", 0.9983, 0.5028, 0.3667], ["C", 0.15, 0.05, 0.3278], ["C", 0.45, 0.15, 0.3278], ["C", 0.35, 0.45, 0.3278], ["C", 0.65, 0.55, 0.3278], ["C", 0.55, 0.85, 0.3278], ["C", 0.85, 0.95, 0.3278], ["C", 0.75, 0.25, 0.3278], ["C", 0.05, 0.35, 0.3278], ["C", 0.95, 0.65, 0.3278], ["C", 0.25, 0.75, 0.3278], ["Si", 0.0, 0.0, 0.2913], ["Si", 0.3, 0.1, 0.2913], ["Si", 0.2, 0.4, 0.2913], ["Si", 0.5, 0.5, 0.2913], ["Si", 0.4, 0.8, 0.2913], ["Si", 0.7, 0.9, 0.2913], ["Si", 0.6, 0.2, 0.2913], ["Si", 0.9, 0.3, 0.2913], ["Si", 0.8, 0.6, 0.2913], ["Si", 0.1, 0.7, 0.2913], ["C", 0.25, 0.25, 0.2549], ["C", 0.35, 0.95, 0.2549], ["C", 0.45, 0.65, 0.2549], ["C", 0.55, 0.35, 0.2549], ["C", 0.65, 0.05, 0.2549], ["C", 0.75, 0.75, 0.2549], ["C", 0.85, 0.45, 0.2549], ["C", 0.95, 0.15, 0.2549], ["C", 0.05, 0.85, 0.2549], ["C", 0.15, 0.55, 0.2549], ["Si", 0.1, 0.2, 0.2185], ["Si", 0.2, 0.9, 0.2185], ["Si", 0.3, 0.6, 0.2185], ["Si", 0.4, 0.3, 0.2185], ["Si", 0.5, 1.0, 0.2185], ["Si", 0.6, 0.7, 0.2185], ["Si", 0.7, 0.4, 0.2185], ["Si", 0.8, 0.1, 0.2185], ["Si", 0.9, 0.8, 0.2185], ["Si", 1.0, 0.5, 0.2185], ["C", 0.15, 0.05, 0.1821], ["C", 0.45, 0.15, 0.1821], ["C", 0.35, 0.45, 0.1821], ["C", 0.65, 0.55, 0.1821], ["C", 0.55, 0.85, 0.1821], ["C", 0.85, 0.95, 0.1821], ["C", 0.75, 0.25, 0.1821], ["C", 0.05, 0.35, 0.1821], ["C", 0.95, 0.65, 0.1821], ["C", 0.25, 0.75, 0.1821], ["Si", 0.0, 0.0, 0.1457], ["Si", 0.3, 0.1, 0.1457], ["Si", 0.2, 0.4, 0.1457], ["Si", 0.5, 0.5, 0.1457], ["Si", 0.4, 0.8, 0.1457], ["Si", 0.7, 0.9, 0.1457], ["Si", 0.6, 0.2, 0.1457], ["Si", 0.9, 0.3, 0.1457], ["Si", 0.8, 0.6, 0.1457], ["Si", 0.1, 0.7, 0.1457], ["C", 0.25, 0.25, 0.1093], ["C", 0.35, 0.95, 0.1093], ["C", 0.45, 0.65, 0.1093], ["C", 0.55, 0.35, 0.1093], ["C", 0.65, 0.05, 0.1093], ["C", 0.75, 0.75, 0.1093], ["C", 0.85, 0.45, 0.1093], ["C", 0.95, 0.15, 0.1093], ["C", 0.05, 0.85, 0.1093], ["C", 0.15, 0.55, 0.1093], ["Si", 0.1002, 0.2016, 0.0705], ["Si", 0.1979, 0.9029, 0.0735], ["Si", 0.2999, 0.6011, 0.0746], ["Si", 0.4, 0.3001, 0.07], ["Si", 0.5002, 0.0024, 0.0719], ["Si", 0.5999, 0.6982, 0.0751], ["Si", 0.7006, 0.3972, 0.0715], ["Si", 0.8031, 0.1004, 0.0716], ["Si", 0.9002, 0.8, 0.0752], ["Si", 0.0007, 0.5008, 0.0736], ["C", 0.1444, 0.0483, 0.0332], ["C", 0.4499, 0.1527, 0.028], ["C", 0.3506, 0.4567, 0.036], ["C", 0.649, 0.5516, 0.0376], ["C", 0.5503, 0.846, 0.0399], ["C", 0.8513, 0.9444, 0.0382], ["C", 0.7586, 0.2492, 0.0308], ["C", 0.0561, 0.3578, 0.0342], ["C", 0.9481, 0.6525, 0.0398], ["C", 0.25, 0.7513, 0.0402], ["Si", 0.9947, 0.975, 0.9977], ["Si", 0.2956, 0.0714, 0.9937], ["Si", 0.1994, 0.4332, 0.9987], ["Si", 0.497, 0.5211, 0.0018], ["Si", 0.4004, 0.7969, 0.0056], ["Si", 0.7023, 0.8827, 0.0057], ["Si", 0.6192, 0.1784, 0.9928], ["Si", 0.9089, 0.3315, 0.9945], ["Si", 0.799, 0.6079, 0.0039], ["Si", 0.0988, 0.7052, 0.0063], ["O", 0.7696, 0.3202, 0.6466], ["Ti", 0.8524, 0.9753, 0.7522], ["Ti", 0.6398, 0.9547, 0.5848], ["O", 0.4496, 0.1482, 0.461], ["Ti", 0.9424, 0.3139, 0.8282], ["O", 0.562, 0.8532, 0.4615], ["O", 0.0537, 0.3745, 0.7781], ["O", 0.002, 0.2953, 0.6899], ["O", 0.1041, 0.5323, 0.581], ["O", 0.5395, 0.6318, 0.6796], ["O", 0.8525, 0.4333, 0.5573], ["O", 0.8434, 0.4755, 0.9746], ["O", 0.353, 0.7988, 0.6296], ["O", 0.9898, 0.2741, 0.9504], ["O", 0.665, 0.2246, 0.9408], ["Ti", 0.8651, 0.634, 0.7367], ["O", 0.9546, 0.0931, 0.6171], ["Ti", 0.4575, 0.6472, 0.6184], ["O", 0.0356, 0.332, 0.4584], ["O", 0.7454, 0.11, 0.7129], ["O", 0.6777, 0.9574, 0.8878], ["Ti", 0.7191, 0.3599, 0.5852], ["O", 0.7432, 0.2464, 0.4605], ["Ti", 0.8917, 0.1671, 0.6691], ["O", 0.6412, 0.5199, 0.6115], ["O", 0.3141, 0.6772, 0.7312], ["O", 0.7501, 0.7471, 0.9767], ["O", 0.6542, 0.0146, 0.9761], ["O", 0.2368, 0.3743, 0.7108], ["Ti", 0.6811, 0.4648, 0.6777], ["O", 0.1566, 0.133, 0.8543], ["O", 0.8077, 0.8131, 0.7282], ["O", 0.0398, 0.6176, 0.7259], ["O", 0.5425, 0.6135, 0.7758], ["O", 0.4321, 0.9858, 0.5611], ["O", 0.5279, 0.4773, 0.853], ["Sn", 0.1941, 0.5233, 0.7568], ["O", 0.1274, 0.8968, 0.5739], ["O", 0.3568, 0.6596, 0.5594], ["O", 0.3387, 0.291, 0.8801], ["O", 0.1399, 0.5747, 0.9767], ["Ti", 0.4818, 0.7318, 0.7304], ["Ti", 0.6153, 0.4405, 0.7967], ["O", 0.053, 0.7321, 0.4923], ["Ti", 0.7745, 0.6869, 0.6133], ["O", 0.8179, 0.6049, 0.6679], ["Ti", 0.386, 0.6188, 0.8343], ["Ti", 0.3561, 0.3458, 0.6658], ["O", 0.7106, 0.9851, 0.7938], ["O", 0.3602, 0.9265, 0.9752], ["O", 0.2551, 0.1527, 0.761], ["O", 0.8828, 0.146, 0.8681], ["Ti", 0.5775, 0.9407, 0.8368], ["O", 0.0062, 0.8994, 0.7891], ["Ti", 0.4234, 0.1805, 0.5779], ["Sn", 0.3374, 0.2288, 0.8168], ["O", 0.2858, 0.7637, 0.464], ["Ti", 0.3002, 0.8424, 0.5726], ["O", 0.7739, 0.3924, 0.8221], ["Ti", 0.4198, 0.4377, 0.9076], ["Ti", 0.2511, 0.479, 0.5551], ["O", 0.152, 0.0496, 0.4609], ["Ti", 0.1453, 0.2574, 0.9133], ["O", 0.3509, 0.1864, 0.6373], ["O", 0.8636, 0.5697, 0.4826], ["O", 0.225, 0.1214, 0.9474], ["O", 0.5996, 0.7591, 0.5917], ["O", 0.9163, 0.0327, 0.9535], ["O", 0.5245, 0.4228, 0.9593], ["O", 0.1532, 0.4926, 0.5028], ["O", 0.5296, 0.3313, 0.6912], ["O", 0.3296, 0.5903, 0.8913], ["Ti", 0.0224, 0.7419, 0.8233], ["O", 0.6095, 0.0997, 0.6152], ["O", 0.2889, 0.2862, 0.5563], ["O", 0.9586, 0.149, 0.7885], ["O", 0.5633, 0.2913, 0.5583], ["O", 0.541, 0.2675, 0.7797], ["O", 0.7362, 0.4751, 0.7367], ["O", 0.0091, 0.8585, 0.8704], ["O", 0.1918, 0.6586, 0.8124], ["Ti", 0.9898, 0.5866, 0.5265], ["O", 0.3547, 0.4425, 0.4609], ["O", 0.3608, 0.4783, 0.6224], ["O", 0.8545, 0.9507, 0.4598], ["O", 0.2556, 0.3748, 0.9502], ["O", 0.7943, 0.8762, 0.6268], ["O", 0.622, 0.5429, 0.4613], ["O", 0.8814, 0.6464, 0.7997], ["O", 0.4709, 0.7827, 0.8362], ["O", 0.4474, 0.6636, 0.9771], ["Sn", 0.5499, 0.1276, 0.7301], ["O", 0.058, 0.8348, 0.976], ["O", 0.0483, 0.3792, 0.8706], ["Ti", 0.9342, 0.9336, 0.5852], ["Ti", 0.0846, 0.2126, 0.7402], ["O", 0.993, 0.0547, 0.7119], ["O", 0.5008, 0.928, 0.7313], ["O", 0.3316, 0.4377, 0.7993], ["Ti", 0.774, 0.0866, 0.9179], ["Ti", 0.0108, 0.026, 0.8411], ["O", 0.7928, 0.9871, 0.5499], ["O", 0.9048, 0.7182, 0.5718], ["O", 0.4508, 0.0664, 0.8323]]}, "definitions": "The barrier for holes is the channel's valence edge less the insulator's, and that for electrons is the insulator's conduction edge less the channel's. By our own rule, the glass's valence edge passes over one filled level for every 20 anions, which in oxides usually puts it 0.2 to 0.7 eV under the highest, and with nitrogen can put it further. Its conduction edge passes over up to as many empty levels that are spread over fewer than ten atoms.", "run_times": ["r²SCAN and HSE06 on the channel's crystal in our DFT code (8 atoms): 9 s on 16 vCPUs (AMD EPYC).", "melt, quench and vibrations of the glass with PET-MAD, 6 runs (105 atoms): 926 to 996 s each on 4 vCPUs (Intel Xeon).", "r²SCAN relaxation of the glass in our DFT code, 6 runs (105 atoms): 192 to 433 s each on 16 vCPUs (AMD EPYC).", "levels of the glass in our DFT code, once with HSE06 and twice with dielectric-dependent PBE0, 6 runs (105 atoms): 382 to 717 s each on 16 vCPUs (AMD EPYC, Intel Xeon).", "melt and quench of the insulator on the channel with PET-MAD, 10 runs (234 atoms): 547 to 1,617 s each on 16 vCPUs (AMD EPYC, Intel Xeon).", "r²SCAN relaxation of the stack in our DFT code, 10 runs (234 atoms): 91 to 349 s each on 16 vCPUs (AMD EPYC, Intel Xeon)."]}